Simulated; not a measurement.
{"formula": "LaTaO4", "space_group": "C2/c", "property": "band gap under pressure", "method": {"name": "r²SCAN, from cells of slightly less and more volume with the shape and atoms relaxed, at 0 K", "program": "dft", "known_error": "In our tests of r²SCAN on nine mostly stiff crystals without moments, the gap's dE/d ln V was on average 1.0 eV from the measured one and its dE/dP 7 meV per GPa, though a soft crystal's error per GPa can be many times that."}, "notes": ["The slopes leave out spin–orbit coupling, which can change them.", "The remaining notes are on the crystal's structure and ground state.", "In a wide-gap oxide of Ti, V, Nb, Ta, Mo or W, the gap in r²SCAN is typically 0 to 15% below the measured edge of absorption, by our tests."], "caution": "Some of these results are doubtful; see the notes after them.", "structure": {"cell": {"a": 7.251, "b": 11.479, "c": 5.153, "beta": 129.34}, "sites": [["La", "4e", 0, 0.1328, 0.25], ["Ta", "4e", 0, 0.5969, 0.25], ["O", "8f", 0.1483, 0.2967, 0.6623], ["O", "8f", 0.2299, 0.4683, 0.196]], "relaxed_in": "r²SCAN", "starting_structure": "a calculated one from the Alexandria database"}, "values": {"gap_slope_with_pressure_meV_per_GPa": null, "gap_slope_with_log_volume_eV": null, "least_direct_gap_slope_with_log_volume_eV": 1.11, "hydrostatic_bulk_modulus_GPa": 133}, "ground_state": {"method": "r²SCAN", "program": "dft", "energy_above_hull_meV_per_atom": 0, "band_gap_eV": 4.64, "band_gap_with_spin_orbit_eV": 4.63, "magnetic_order": "none"}, "notes_on_the_results": {"notes": ["With 2% less and more volume (steps of 0.02 in ln V), and the shape and atoms relaxed, the pressure changes by +2.83 and −2.48 GPa, which is a bulk modulus of 133 GPa. Each 1% of volume changes a by 0.34%, b by 0.51% and c by 0.30%, and the angles too.", "The r²SCAN gap changes by −5 meV when squeezed and by +16 meV when stretched. Those make no single slope. The squeezed side alone gives a dE/d ln V of 0.27 eV and the stretched side 0.81, and neither counts as a result.", "The least direct gap changes by −19 meV when squeezed and by +26 meV when stretched, so its dE/d ln V is 1.11 eV and its dE/dP is −8.4 meV per GPa."]}, "run_times": {"this_property": ["r²SCAN relaxation in a fixed cell, 9 runs (12 atoms, 224 k-points): from 8 s (1 step) to 25 s (5 steps) on 16 vCPUs (AMD EPYC), summing to 2.8 min.", "r²SCAN single point with band energies, 3 runs (12 atoms, 60 k-points, bands at 67 k-points): 16 s each on 4 vCPUs (AMD EPYC), summing to 48 s.", "Together these used 48 vCPU-minutes."]}}